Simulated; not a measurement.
{"formula": "SrRhZn3", "space_group": "C2/m", "property": "plasma frequency and Fermi velocity", "method": {"name": "r²SCAN", "program": "The DFT code and BoltzTraP2 26.3.1", "known_error": "In our tests on 28 metals, its plasma frequencies missed the measured ones by 13% in the median and were mostly too high, most of all in the magnets Fe and FeSn, at 1.7 and 2.6 times the measured."}, "notes": ["BoltzTraP2 interpolated the bands from 2240 irreducible k-points. The sums over the Fermi surface are at 300 K, without spin–orbit coupling. The plasma frequency is Drude's, unscreened. All electrons are taken to have one mean free path λ, which isn't calculated. Correlations that make electrons heavier are left out."], "values": {"plasma_frequency_eV": 3.95, "rms_fermi_velocity_1e5_m_per_s": 5.22, "resistivity_times_mean_free_path_1e-16_ohm_m2": 18.6, "lowest_plasma_frequency_eV": 2.12, "highest_plasma_frequency_eV": 4.94, "resistivity_times_mean_free_path_along_best_axis_1e-16_ohm_m2": 13.1, "resistivity_times_mean_free_path_along_worst_axis_1e-16_ohm_m2": 44.6}, "structure": {"cell": {"a": 10.996, "b": 4.334, "c": 9.187, "beta": 110.47}, "sites": [["Sr", "4i", 0.3512, 0, 0.2229], ["Rh", "4i", 0.0995, 0, 0.3004], ["Zn", "2a", 0, 0, 0], ["Zn", "2c", 0, 0, 0.5], ["Zn", "4i", 0.2968, 0, 0.5664], ["Zn", "4i", 0.403, 0, 0.8616]], "relaxed_in": "r²SCAN", "starting_structure": "a calculated one from the Open Quantum Materials Database"}, "ground_state": {"method": "r²SCAN", "program": "dft", "energy_above_hull_meV_per_atom": 7, "magnetic_order": "none"}, "notes_on_the_results": {"notes": ["The plasma frequency is 4.94 eV along b, 4.22 at 3° from the normal to the ab plane and 2.12 at 3° from a, with a root mean square of 3.95. On their own k-mesh, these sums have 0.45 states per eV and atom at the Fermi level.", "The resistivity times λ is 13.1 × 10⁻¹⁶ Ω m² along b, 16.0 at 3° from the normal to the ab plane and 44.6 at 3° from a, with a harmonic mean of 18.6."]}, "run_times": {"this_property": ["r²SCAN single point with band energies, 8 runs (10 atoms, 240 k-points): from 18 s (bands at 112 k-points) to 30 s (bands at 320 k-points) on 16 vCPUs, summing to 3.0 min.", "BoltzTraP2, band interpolation and Boltzmann transport, 4 runs (10 atoms, 6 bands): from 3 s (112 irreducible k-points) to 24 s (2,240 irreducible k-points) on 4 vCPUs (AMD EPYC), summing to 38 s.", "Together these used 51 vCPU-minutes."]}}